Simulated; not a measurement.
{"formula": "Pd6CuSn", "space_group": "P4/mmm", "property": "electric field gradients and quadrupole couplings", "method": {"name": "r²SCAN", "program": "our DFT code", "known_error": "In our tests on 74 crystals, 83 quadrupole couplings of various elements lay typically 10% from the measured ones, and within 25% four times in five, though small ones can be far off."}, "notes": ["The gradients are for atoms at rest. Vzz is the tensor's principal value of largest size. A coupling is the size of eQVzz/h, for the isotope's tabulated quadrupole moment Q (Stone, IAEA, INDC(NDS)-0833, 2021). A site's number counts its element's sites in the structure's order.", "Spin–orbit coupling is left out, which can move the gradients at and beside Sn. In our tests it moved some heavy elements' by next to nothing, and Bi's in Bi₂Se₃ by over half."], "caution": "Some of these results are doubtful; see the notes after them.", "structure": {"cell": {"a": 4.004, "c": 7.533}, "sites": [["Pd", "1a", 0, 0, 0], ["Pd", "1b", 0, 0, 0.5], ["Pd", "4i", 0, 0.5, 0.2418], ["Cu", "1c", 0.5, 0.5, 0], ["Sn", "1d", 0.5, 0.5, 0.5]], "relaxed_in": "r²SCAN", "starting_structure": "a calculated one from the Alexandria database"}, "values": {"sites": {"Pd1": {"Vzz_1e21_V_per_m2": 1.32, "asymmetry": 0.0, "isotope": "105Pd", "quadrupole_coupling_size_MHz": 21.0, "highest_NQR_line_MHz": 6.31}, "Pd2": {"Vzz_1e21_V_per_m2": -4.79, "asymmetry": 0.0, "isotope": "105Pd", "quadrupole_coupling_size_MHz": 76.5, "highest_NQR_line_MHz": 22.9}, "Pd3": {"Vzz_1e21_V_per_m2": -3.81, "asymmetry": 0.77, "isotope": "105Pd", "quadrupole_coupling_size_MHz": 60.7, "highest_NQR_line_MHz": 16.7}, "Cu": {"Vzz_1e21_V_per_m2": 0.22, "asymmetry": 0.0, "Vzz_axis": "along c", "isotope": "63Cu", "quadrupole_coupling_size_MHz": 1.17, "highest_NQR_line_MHz": 0.584}, "Sn": {"Vzz_1e21_V_per_m2": -2.56, "asymmetry": 0.0}}}, "ground_state": {"method": "r²SCAN", "program": "our DFT code", "energy_above_hull_meV_per_atom": 42, "magnetic_order": "none"}, "notes_on_the_results": {"notes": ["At Cu, a coarser mesh of k-points changes the gradient by 13%.", "By Löwdin's projections, Cu's d orbitals hold 9.75 electrons, and dxy + dx²−y² − (dxz + dyz)/2 − dz² is −0.01, with z along the axis of Vzz. These counts move charge from anions to cations, so they compare only between sites with like neighbours, and to about 0.03 electron. A positive imbalance makes Vzz more positive, but uneven p orbitals, which aren't counted, often outweigh it.", "The gradient at Pd1, Pd2 and Pd3 is what is left of large parts that cancel. In our repeats of gradients over 0.3 × 10²¹ V/m² that passed our other checks, our DFT code's and VASP's sizes differed by over a quarter at 3 of 36 sites of Pd and 12 of 55 of Pt.", "At Pd1, Pd2, Pd3 and Sn, a coarser mesh of k-points may change the gradient by up to a quarter, or by 0.04 × 10²¹ V/m² where it is small."]}, "run_times": {"this_property": ["Our DFT code, r²SCAN single point with electric field gradients (8 atoms, 3,200 k-points): 20 s on 16 vCPUs (AMD EPYC).", "Our DFT code, r²SCAN single point with electric field gradients (8 atoms, 1,452 k-points): 29 s on 4 vCPUs (AMD EPYC).", "Our DFT code, r²SCAN single point (8 atoms, 720 k-points): 29 s on 4 vCPUs (AMD EPYC).", "Together these used 9.2 vCPU-minutes."]}}